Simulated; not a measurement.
{"formula": "BaH6F8", "space_group": "P-62c", "property": "orbital make-up of the electronic states", "method": {"name": "r²SCAN, with Löwdin's projections of the states", "program": "our DFT code", "known_error": "In our tests on 61 crystals, our DFT code and VASP agreed within 0.05 eV on a centre and 1 point on a share nine times in ten, but another choice of orbitals often changes a share by 10 to 60% of itself, and typically moves a centre by 0.1 eV, or by 0.3 for an early metal's d and 0.7 for a metal's p."}, "notes": ["Our DFT code projects the states on free atoms' orbitals, made orthogonal by Löwdin's method, and our own script averages over energy, so counts and shares are approximate.", "A shell's centre is the mean energy of the middle 80% of its filled states, over all its element's atoms, and its marks are the means around their 10% and 90% points. Its count includes its share of the bonds, so a formally empty shell has one too.", "What a shell has below the lowest energy that is counted, as in the 2s bands of N, O and F, is left out, so its count can be short.", "Energies are from the valence-band top, and states are counted down to −12 eV, or −17 for Ba 5p. A shell may have gaps between its marks, so its centre is a mean and needn't be a level. Weight in a distant band can pull a mark far out, and the centre too.", "The shares of the highest filled and the lowest empty state are means over any states that are degenerate with them. Those within 0.3 eV can differ, since a flatter band nearby can outweigh that state.", "The empty d shell of Ba is projected on for the shares, and not for the counts.", "The d shell of Ba is wide enough to take in part of the neighbours' states, so its weight in the filled states can be too high.", "These states are calculated without spin–orbit coupling, which would split Ba 5p.", "The remaining notes are on the crystal's structure and ground state.", "The gap of a halide in r²SCAN is typically 25 to 35% too narrow, by our tests."], "caution": "Some of these results are doubtful; see the notes after them.", "structure": {"cell": {"a": 7.787, "c": 12.437}, "sites": [["Ba", "4f", "1/3", "2/3", 0.0621], ["H", "6g", 0.1729, 0, 0], ["H", "6h", 0.0321, 0.3202, 0.25], ["H", "12i", 0.1077, 0.7258, 0.6642], ["F", "2a", 0, 0, 0], ["F", "6g", 0.3008, 0, 0], ["F", "6h", 0.169, 0.438, 0.25], ["F", "6h", 0.3125, 0.1517, 0.25], ["F", "12i", 0.0669, 0.6285, 0.6039]], "relaxed_in": "r²SCAN", "starting_structure": "a calculated one from the Materials Project"}, "values": {"filled_shells": {"Ba 5p": {"electrons_per_atom": 6.0, "centre_eV": -7.88, "lower_mark_eV": -7.9, "upper_mark_eV": -6.5}, "H 1s": {"electrons_per_atom": 0.3, "centre_eV": -4.86, "lower_mark_eV": -5.4, "upper_mark_eV": -3.6}, "F 2p": {"electrons_per_atom": 5.7, "centre_eV": -1.33, "lower_mark_eV": -4.9, "upper_mark_eV": -0.2}}, "shares_within_0.3_eV_of_the_valence_band_top_percent": {"F 2p": 99}, "shares_within_0.3_eV_of_the_conduction_band_bottom_percent": {"H 1s": 29, "F 2p": 3, "Ba 5d": 1, "the rest": 67}, "shares_of_the_highest_filled_state_percent": {"F 2p": 100}, "shares_of_the_lowest_empty_state_percent": {"H 1s": 28, "F 2p": 1, "the rest": 71}}, "ground_state": {"method": "r²SCAN", "program": "our DFT code", "energy_above_hull_meV_per_atom": 0, "magnetic_order": "none"}, "notes_on_the_results": {"notes": ["The highest energy at which Ba 5p holds most of the states is −7.76 eV, and the next band begins 2.25 eV above that.", "The rest of the states lies in shells that aren't named, such as most elements' outer s, or in no orbital, as between the atoms. At the conduction-band bottom it is so large that the named shells are a poor description. Most metals' empty p shells aren't projected on, so their neighbours' counts and shares take in part of that weight."]}, "run_times": {"this_property": ["Our DFT code, r²SCAN single point with density of states, 2 runs (60 atoms, 48 k-points, 405-point k-mesh for the density of states): 88 s to 1.7 min each on 16 vCPUs (AMD EPYC).", "Of these, the runs added for the analysis of the shells (methods run: r²SCAN) used 28 vCPU-minutes.", "Of these, the runs added for the analysis of the band edges (methods run: r²SCAN) used 23 vCPU-minutes.", "A calculation may also rest on runs that weren't added for it."]}}